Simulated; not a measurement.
{"material": "amorphous Al₃₃Si₃₁Hf₂₄Mg₁₂ oxide", "nominal_atomic_percent": {"Al": 12.15, "Hf": 8.84, "Mg": 4.42, "O": 63.17, "Si": 11.42}, "how_its_cells_were_made": "The learned potential PET-MAD-S 1.6 cooled 6 melts of about 99 atoms (starting temperature 4100 to 4400 K) at 91 to 96 K/ps, with its pressure corrected to DFT's, to 45% of their starting temperature, and then to 300 K in a few ps. VASP, in r²SCAN+rVV10 without spin, then relaxed each glass's atoms and volume at 0 K. Springs kept the hot anions from pairing. So fast a quench leaves more disorder than a real glass has, and the composition may really crystallise or unmix.", "cells": 6, "density": {"method": "The volume that VASP's r²SCAN+rVV10 gave after the learned potential's quench.", "known_error": "It was 4% from the measured density (root mean square) in 45 oxide glasses and dense films.", "g_per_cm3": 4.62}, "thermal_conductivity": {"method": "Calculated by the harmonic theory of Allen and Feldman, in r²SCAN+rVV10 without spin, by our plane-wave PAW DFT code. That relaxed each cell's atoms again at its volume, to 0.003 eV/Å, and found its force constants by perturbation theory, at 500 eV and Γ. They were interpolated to 4×4×4 wavevectors, with the long-ranged forces of the Born charges. A mode's diffusivity sums its couplings to the others by the heat flux, and we gave that sum's delta function a Gaussian's standard deviation of 1.3 to 1.4 meV, which is four spacings of the lower half of the modes. The modes have Bose–Einstein statistics, and the structure is frozen at every temperature. Anharmonicity, the long free paths of sound waves, any electrons' heat and a film's interfaces are left out.", "known_error": "It usually reads low, and it failed its check on films. For about 55 bulk oxide glasses at room temperature, it gave a median 0.8 of the measured value, and 0.65 to 1.1 for eight in ten. About a quarter of those were measured as diffusivities, which we multiplied by our own heat capacities. For 19 oxide and nitride films the median was 0.8 too, but that range was 0.5 to 1.6, and it predicted the changes between one laboratory's films no better than assuming none. In–Zn and In–Ga–Zn oxides read 0.45 to 0.75, and no oxide of Hf or Zr could be checked. Other temperatures are nearly unchecked, and the cold values can be much lower still, as Si₃N₄'s was at 100 K.", "numerical_tests": "In tests on three to fourteen oxide cells each, other k-points, a higher cutoff or HSE06 moved the value at 300 K by under 2%. Twice the atoms moved Al₂O₃'s by 2%, and SiO₂'s by −1 ± 8%. VASP's force constants, with our own sum, agreed within 3% in two cells.", "cautions": ["Some of these results are doubtful; see the notes after them."], "at_300_k_w_per_m_k": 0.852, "its_standard_error_over_the_cells": 0.02, "by_cell_at_300_k_w_per_m_k": {"1": 0.806, "2": 0.903, "3": 0.839, "4": 0.918, "5": 0.844, "6": 0.805}, "thermal_diffusivity_at_300_k_mm2_per_s": 0.374, "by_temperature_w_per_m_k": {"100 K": 0.381, "150 K": 0.556, "200 K": 0.687, "250 K": 0.782, "300 K": 0.852, "400 K": 0.945, "500 K": 1.0, "600 K": 1.03}, "notes_on_the_results": {"cautions": ["In cell 3, some interpolated modes away from Γ are imaginary, and are left out.", "In cell 2, halving or doubling the Gaussian changes the value at 100 K by 10%."]}}, "minimum_thermal_conductivity": {"method": "Cahill and Pohl's formula, for comparison, with the speeds of sound from Voigt's averages of VASP's r²SCAN+rVV10 elastic constants. For those a learned potential proposed how the ions follow a strain.", "known_error": "For about 75 oxides and nitrides, the value at 300 K was a median 1.0 times the measured one, and 0.7 to 1.6 for eight in ten. Such cells' Young's moduli average about a fifth under the measured ones, so the speeds are probably a tenth low.", "longitudinal_and_transverse_speeds_km_per_s": [5.51, 3.06], "at_300_k_w_per_m_k": 1.1, "at_high_temperature_w_per_m_k": 1.2}, "thermodynamics": {"method": "Our harmonic sums over the same r²SCAN+rVV10 modes of our DFT code, at constant volume.", "known_error": "They weren't checked against measurements. They leave out anharmonicity, expansion, the glass transition and the configurational entropy.", "heat_capacity_j_per_g_k": {"100 K": 0.177, "150 K": 0.281, "200 K": 0.368, "250 K": 0.438, "300 K": 0.494, "400 K": 0.572, "500 K": 0.621, "600 K": 0.653}, "vibrational_entropy_at_300_k_j_per_k_and_mole_of_atoms": 15.8, "zero_point_energy_mev_per_atom": 87.5}, "vibrations": {"method": "Our sums over the same harmonic r²SCAN+rVV10 modes and Allen–Feldman diffusivities of our DFT code, with the cells pooled. A participation ratio is 1 where all atoms share a mode's energy equally.", "known_error": "They weren't checked against measurements. In four cells of various glasses, VASP's wavenumbers agreed within about 5 cm⁻¹ (root mean square). So small a cell describes the lowest band poorly, and overstates a localised mode's participation ratio.", "columns": ["per cent of the modes", "their mean diffusivity in mm²/s", "per cent of the conductivity at 300 K", "their mean participation ratio at Γ", "per cent of the infrared intensity at Γ, by the Born charges of every cell"], "by_wavenumber_per_cm": {"0 to 100": [6.0, 0.655, 15.5, 0.18, 0.5], "100 to 200": [13.7, 0.433, 22.9, 0.34, 2.9], "200 to 300": [14.4, 0.402, 20.6, 0.42, 5.9], "300 to 400": [13.8, 0.365, 16.1, 0.42, 10.5], "400 to 500": [12.2, 0.321, 10.9, 0.4, 11.8], "500 to 600": [10.3, 0.271, 6.6, 0.35, 12.2], "600 to 700": [7.4, 0.239, 3.4, 0.28, 8.9], "700 to 800": [5.8, 0.181, 1.6, 0.18, 10.4], "800 to 900": [5.2, 0.145, 0.9, 0.12, 12.0], "900 to 1000": [5.6, 0.181, 0.9, 0.13, 12.6], "1000 to 1100": [3.8, 0.166, 0.4, 0.1, 7.1], "1100 to 1200": [1.7, 0.167, 0.1, 0.05, 4.7], "1200 to 1300": [0.2, 0.09, 0.0, 0.03, 0.6]}}, "dielectric_response": {"method": "Perturbation theory in r²SCAN+rVV10 by our DFT code, on a shifted 2×2×2 mesh, with the ions' part from the harmonic modes at Γ. One soft mode can dominate that part in a cell, so these are medians over every cell.", "known_error": "These weren't themselves checked against measurements. In 356 oxide cells both constants were a median 2% above those of a method in VASP, whose static constant erred by about 25% against measured oxides. That one was 1.6 to 1.8 times too high for five of nine films with much La or Zr, and only 0.4 to 0.6 of the four highest measured constants, those of Nb₂O₅, SrTa₂O₆, LaLuO₃ and a bismuth borate.", "electronic_dielectric_constant": 3.0, "static_dielectric_constant": 9.76, "mean_born_charges_e": {"Al": 2.86, "Hf": 4.55, "Mg": 2.13, "O": -1.93, "Si": 3.3}}, "run_times": ["r²SCAN+rVV10 relaxation, perturbation theory with a field and Allen–Feldman sums in our DFT code, 6 runs (97 to 103 atoms): 327 to 556 s each on 16 vCPUs (AMD EPYC)."]}